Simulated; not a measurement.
{"formula": "Ca2RuPtN", "space_group": "P4/mmm", "property": "plasma frequency and Fermi velocity", "method": {"name": "r²SCAN", "program": "Our DFT code and BoltzTraP2 26.3.1", "known_error": "In our tests on 28 metals, its plasma frequencies missed the measured ones by 13% in the median and were mostly too high, most of all in the magnets Fe and FeSn, at 1.7 and 2.6 times the measured."}, "notes": ["BoltzTraP2 interpolated the bands from 225 irreducible k-points. The sums over the Fermi surface are at 300 K, without spin–orbit coupling. The plasma frequency is Drude's, unscreened. All electrons are taken to have one mean free path λ, which isn't calculated. Correlations that make electrons heavier are left out."], "values": {"plasma_frequency_eV": 6.28, "rms_fermi_velocity_1e5_m_per_s": 8.34, "resistivity_times_mean_free_path_1e-16_ohm_m2": 10.6, "lowest_plasma_frequency_eV": 5.89, "highest_plasma_frequency_eV": 7.0, "resistivity_times_mean_free_path_along_best_axis_1e-16_ohm_m2": 8.0, "resistivity_times_mean_free_path_along_worst_axis_1e-16_ohm_m2": 12.6}, "structure": {"cell": {"a": 4.877, "c": 3.757}, "sites": [["Ca", "2e", 0, 0.5, 0.5], ["Ru", "1a", 0, 0, 0], ["Pt", "1c", 0.5, 0.5, 0], ["N", "1b", 0, 0, 0.5]], "relaxed_in": "r²SCAN", "starting_structure": "a calculated one from the Alexandria database"}, "ground_state": {"method": "r²SCAN", "program": "our DFT code", "energy_above_hull_meV_per_atom": 134, "magnetic_order": "none"}, "repeats": [{"of": "a sum over the Fermi surface", "report": ["Fermi surface at 300 K, on the structure that our DFT code relaxed, by BoltzTraP2 on VASP's bands in r²SCAN without spin–orbit coupling.", "The plasma frequency is 5.75 eV in the ab plane and 6.95 along c, with a root mean square of 6.18. The root-mean-square velocity is 8.13 × 10⁵ m/s. On its own k-mesh and at 300 K, this sum has 0.39 states per eV and atom at the Fermi level.", "With one mean free path for all electrons, the resistivity times that path is 12.5 × 10⁻¹⁶ Ω m² in the ab plane and 8.10 along c, with a harmonic mean of 10.6.", "Each run chooses its own uniform k-mesh, which here has 6,144 points, so part of any difference from another run may be the mesh's."], "run_times": {"this_calculation": ["BoltzTraP2, band interpolation and Boltzmann transport, 3 runs (5 atoms, 6 bands): from 11 s (225 irreducible k-points) to 12 s (90 irreducible k-points) on 4 vCPUs (Intel Xeon), summing to 34 s."]}}], "notes_on_the_results": {"notes": ["The plasma frequency is 5.89 eV in the ab plane and 7.00 along c, with a root mean square of 6.28. On their own k-mesh, these sums have 0.39 states per eV and atom at the Fermi level.", "The resistivity times λ is 12.6 × 10⁻¹⁶ Ω m² in the ab plane and 8.00 along c, with a harmonic mean of 10.6."]}, "run_times": {"this_property": ["Our DFT code, r²SCAN single point with band energies, 3 runs (5 atoms, 448 k-points): from 14 s (bands at 90 k-points) to 25 s (bands at 320 k-points) on 4 vCPUs (Intel Xeon), summing to 56 s.", "BoltzTraP2, band interpolation and Boltzmann transport, 2 runs (5 atoms, 6 bands): 11 s (90 irreducible k-points) and 11 s (225 irreducible k-points) on 4 vCPUs (Intel Xeon).", "Together these used 5.2 vCPU-minutes."]}}